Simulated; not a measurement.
{"formula": "Ba2CuGa2", "space_group": "C2/m", "property": "electric field gradients and quadrupole couplings", "method": {"name": "r²SCAN", "program": "dft", "known_error": "In our tests on 74 crystals, 83 quadrupole couplings of various elements lay typically 10% from the measured ones, and within 25% four times in five, though small ones can be far off."}, "notes": ["The gradients are for atoms at rest. Vzz is the tensor's principal value of largest size. A coupling is the size of eQVzz/h, for the isotope's tabulated quadrupole moment Q (Stone, IAEA, INDC(NDS)-0833, 2021). A site's number counts its element's sites in the structure's order."], "caution": "Some of these results are doubtful; see the notes after them.", "values": {"sites": {"Ba1": {"Vzz_1e21_V_per_m2": 2.22, "asymmetry": 0.32, "isotope": "137Ba", "quadrupole_coupling_size_MHz": 12.7, "highest_NQR_line_MHz": 6.45}, "Ba2": {"Vzz_1e21_V_per_m2": 6.93, "asymmetry": 0.41, "isotope": "137Ba", "quadrupole_coupling_size_MHz": 39.5, "highest_NQR_line_MHz": 20.3}, "Cu": {"Vzz_1e21_V_per_m2": -1.13, "asymmetry": 0.37, "Vzz_axis": "at 45° to its shortest bond (to Ga)", "isotope": "63Cu", "quadrupole_coupling_size_MHz": 6.02, "highest_NQR_line_MHz": 3.08}, "Ga1": {"Vzz_1e21_V_per_m2": -4.01, "asymmetry": 0.31, "isotope": "69Ga", "quadrupole_coupling_size_MHz": 16.6, "highest_NQR_line_MHz": 8.43}, "Ga2": {"Vzz_1e21_V_per_m2": -5.2, "asymmetry": 0.56, "isotope": "69Ga", "quadrupole_coupling_size_MHz": 21.5, "highest_NQR_line_MHz": 11.3}}}, "structure": {"cell": {"a": 10.934, "b": 5.182, "c": 10.994, "beta": 115.54}, "sites": [["Ba", "4i", 0.0908, 0, 0.3694], ["Ba", "4i", 0.3177, 0, 0.8279], ["Cu", "4i", 0.3524, 0, 0.1414], ["Ga", "4i", 0.0995, 0, 0.9633], ["Ga", "4i", 0.4057, 0, 0.3865]], "relaxed_in": "r²SCAN", "starting_structure": "a calculated one from the Alexandria database"}, "ground_state": {"method": "r²SCAN", "program": "dft", "energy_above_hull_meV_per_atom": 111, "magnetic_order": "none"}, "notes_on_the_results": {"notes": ["By Löwdin's projections, Cu's d orbitals hold 9.73 electrons, and dxy + dx²−y² − (dxz + dyz)/2 − dz² is +0.03, with z along the axis of Vzz. These counts move charge from anions to cations, so they compare only between sites with like neighbours, and to about 0.03 electron. A positive imbalance makes Vzz more positive, but uneven p orbitals, which aren't counted, often outweigh it.", "At Ba1, Ba2, Ga1 and Ga2, a coarser mesh of k-points may change the gradient by up to a quarter, or by 0.04 × 10²¹ V/m² where it is small."]}, "run_times": {"this_property": ["r²SCAN single point with electric field gradients, 2 runs (10 atoms): 28 s (720 k-points) and 50 s (1,512 k-points) on 16 vCPUs (AMD EPYC).", "r²SCAN single point (10 atoms, 405 k-points): 24 s on 16 vCPUs (AMD EPYC).", "Together these used 27 vCPU-minutes."]}}